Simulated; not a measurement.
{"formula": "La3Ni8Sn", "space_group": "R3m", "property": "electric field gradients and quadrupole couplings", "method": {"name": "r²SCAN", "program": "our DFT code", "known_error": "In our tests on 74 crystals, none a known magnet or with a U, 83 quadrupole couplings lay typically 10% from the measured ones, but small ones can be far off, and in four salts with nearly degenerate d orbitals Fe's Mössbauer splittings were mostly 1.6 to 3 times too large."}, "notes": ["The gradients are for atoms at rest. Vzz is the tensor's principal value of largest size. A coupling is the size of eQVzz/h, for the isotope's tabulated quadrupole moment Q (Stone, IAEA, INDC(NDS)-0833, 2021). A site's number counts its element's sites in the structure's order.", "Spin–orbit coupling is left out, which can move the gradients at and beside Sn. In our tests it moved some heavy elements' by next to nothing, and Bi's in Bi₂Se₃ by over half.", "The gradient at Ni1, Ni2, Ni3 and Ni4 is less sure than the known error says. In our repeats of gradients over 0.3 × 10²¹ V/m² that passed our other checks, our DFT code's and VASP's sizes differed by over a quarter at 17 of 48 sites of Ni and 12 of 44 of Ir, against 4% of all others.", "The gradients are those of the magnetic state, whose order, uneven filling of the orbitals or slight distortion can give a site a gradient or an asymmetry that the structure's symmetry forbids. Where it makes a site's atoms differ, the largest is given. An NQR line leaves out the hyperfine field of that order, which would split it."], "caution": "Some of these results are doubtful; see the notes after them.", "values": {"sites": {"La1": {"Vzz_1e21_V_per_m2": 14.3, "asymmetry": 0.0, "Vzz_axis": "along c (towards a neighbouring La)", "isotope": "139La", "quadrupole_coupling_size_MHz": 71.3, "highest_NQR_line_MHz": 15.3}, "La2": {"Vzz_1e21_V_per_m2": -1.7, "asymmetry": 0.0, "Vzz_axis": "along c (towards a neighbouring La)", "isotope": "139La", "quadrupole_coupling_size_MHz": 8.48, "highest_NQR_line_MHz": 1.82}, "La3": {"Vzz_1e21_V_per_m2": -12.6, "asymmetry": 0.0, "Vzz_axis": "along c (towards a neighbouring Sn)", "isotope": "139La", "quadrupole_coupling_size_MHz": 62.7, "highest_NQR_line_MHz": 13.4}, "Ni1": {"Vzz_1e21_V_per_m2": -2.6, "asymmetry": 0.0, "isotope": "61Ni", "quadrupole_coupling_size_MHz": 10.2, "highest_NQR_line_MHz": 5.1}, "Ni2": {"Vzz_1e21_V_per_m2": -4.72, "asymmetry": 0.0, "isotope": "61Ni", "quadrupole_coupling_size_MHz": 18.5, "highest_NQR_line_MHz": 9.25}, "Ni3": {"Vzz_1e21_V_per_m2": -4.17, "asymmetry": 0.19, "isotope": "61Ni", "quadrupole_coupling_size_MHz": 16.3, "highest_NQR_line_MHz": 8.21}, "Ni4": {"Vzz_1e21_V_per_m2": 4.28, "asymmetry": 0.91, "isotope": "61Ni", "quadrupole_coupling_size_MHz": 16.8, "highest_NQR_line_MHz": 9.48}, "Sn": {"Vzz_1e21_V_per_m2": 0.66, "asymmetry": 0.0}}}, "structure": {"cell": {"a": 5.106, "c": 25.087}, "sites": [["La", "3a", 0, 0, 0], ["La", "3a", 0, 0, 0.126], ["La", "3a", 0, 0, 0.5053], ["Ni", "3a", 0, 0, 0.3125], ["Ni", "3a", 0, 0, 0.8132], ["Ni", "9b", 0.1666, 0.8334, 0.8991], ["Ni", "9b", 0.1685, 0.8315, 0.3947], ["Sn", "3a", 0, 0, 0.6289]], "relaxed_in": "r²SCAN", "starting_structure": "a calculated one from the Alexandria database"}, "ground_state": {"method": "r²SCAN", "program": "our DFT code", "energy_above_hull_meV_per_atom": 125, "magnetic_order": "ferromagnetic", "kind_of_order_is_decided_in_this_method": false}, "notes_on_the_results": {"notes": ["At Ni1, Ni2, Ni3, Ni4 and Sn, a coarser mesh of k-points may change the gradient by up to a quarter, or by 0.04 × 10²¹ V/m² where it is small.", "Where the asymmetry is near 1, Vzz's sign and axis say little.", "The remaining notes are on the crystal's structure and ground state.", "The magnetic order is undecided, since the lowest states are too close to rank with confidence. DFT often gives a metal weak moments that the real one lacks, so this one's may not be real."]}, "run_times": {"this_property": ["Our DFT code, r²SCAN single point with electric field gradients, 2 runs (12 atoms, spin-polarised): 91 s (1,323 k-points) and 2.2 min (500 k-points) on 16 vCPUs."]}}